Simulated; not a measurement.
{"formula": "Sr3ZnGe2O8", "space_group": "P-3m1", "property": "spin–orbit splittings at the band edges", "method": {"name": "r²SCAN with spin–orbit coupling", "program": "dft", "known_error": "In our tests on 11 semiconductors with no atom heavier than tellurium, r²SCAN's split-off energies were typically 5% under the measured ones (in Carrier and Wei, arXiv:cond-mat/0403409), while its gaps are usually too narrow, and its spin splittings have had only one test against measurement (Sakano et al., arXiv:1205.3005)."}, "notes": ["The bands, and so the gap, were made self-consistent with spin–orbit coupling, with no atom moved.", "The crystal has an inversion, which with time reversal keeps every level twofold, so no band's spins are split.", "The remaining notes are on the crystal's structure and ground state.", "The gap in r²SCAN is typically 20 to 30% too narrow, by our tests."], "structure": {"cell": {"a": 5.578, "c": 7.065}, "sites": [["Sr", "1a", 0, 0, 0], ["Sr", "2d", "1/3", "2/3", 0.3554], ["Zn", "1b", 0, 0, 0.5], ["Ge", "2d", "1/3", "2/3", 0.7893], ["O", "2d", "1/3", "2/3", 0.0308], ["O", "6i", 0.1674, 0.8326, 0.6858]], "relaxed_in": "r²SCAN", "starting_structure": "a calculated one from the Alexandria database"}, "values": {"r²SCAN_gap_without_the_coupling_eV": 4.07, "r²SCAN_gap_with_the_coupling_eV": 4.06, "valence_top_at": "A", "conduction_bottom_at": "Γ", "valence_spin_splitting_meV": 0, "valence_spin_splitting_coefficient_α_eV_Å": 0, "conduction_spin_splitting_meV": 0, "conduction_spin_splitting_coefficient_α_eV_Å": 0}, "ground_state": {"method": "r²SCAN", "program": "dft", "energy_above_hull_meV_per_atom": 59, "magnetic_order": "none"}, "notes_on_the_results": {"notes": ["Without the coupling, neither edge is a threefold level that lies clear of the other bands, so no split-off energy is given."]}, "run_times": {"this_property": ["r²SCAN+SOC single point with band energies (14 atoms, 4×4×4 k-mesh, with a search for the band edges over many further k-points): 9 s on 16 vCPUs (AMD EPYC)."]}}